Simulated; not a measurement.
{"material": "amorphous SiO₂/largely crystalline HfO₂ with an oxide layer of 75% Ti and 25% Dy", "family": "dipole layers between amorphous silica and largely crystalline hafnia", "design": {"dopant": "Dy", "codopant": "Ti", "share": 75}, "added_cations_1e14_per_cm2": {"Dy": 1.81, "Ti": 5.44}, "method": "Learned potentials made this structure. NEP89 quenched the two films, and PET-MAD relaxed them, and then, with every mass set to 25 u, melted the middle of the stack at 5000 K, held it at 3200 K for 4.5 ps, cooled it to 1400 K in 9 ps and then to 100 K, and relaxed it. r²SCAN in our DFT code at 500 eV (PAW, Γ point, dipole correction) then relaxed it for up to 12 steps, towards 0.12 eV/Å. Atoms tagged 0 stayed where the potentials put them, and those tagged 2 moved as one body. The undoped stacks' and crystalline oxides' values were calculated beforehand in our DFT code, with the same PAW files. A threshold shift is the vacuum step of a blank, which is the same stack with a layer of HfO₂, less this stack's. The learned potential is poor for open 4f shells, so it melted Y in place of Dy, and only the DFT relaxation tells the two apart. There Dy is trivalent, with its 4f electrons held in the core, so their levels are left out of the gap.", "check_against_measurements": "This method missed its check: for six elements, differences between mean shifts were 0.32 V off, where 0.25 was allowed and predicting no change gives 0.44. That supports a large change's direction, and not its size. The other quantities are unchecked. Measured with Dy alone, in other stacks: about −0.25 V from a 1 nm cap, of which an unknown share reached the interface (Van Elshocht et al., Journal of Vacuum Science and Technology B 27, 209, 2009). Measured with Ti alone, in other stacks: about +0.25 V for 1 nm of its oxide (Maeng et al., Applied Physics Letters 96, 082905, 2010).", "limits": "There is no silicon channel, gate metal or fixed charge, and the layer was put at the interface by hand. The potentials have no explicit long-range electrostatics. PET-MAD's energies favour large dipoles more than r²SCAN's do, so it probably exaggerates differences between layers. The slab's free faces can set its gap. The melt's height is fixed by an assumed volume for each oxide, which the added thickness mostly repeats.", "note": "This is one small glass. Its step scatters from glass to glass by 0.6 to 1.2 V, depending on the layer, so only the mean of many is a prediction. A state's shares are as our DFT code divides it among the atoms, and another division would give other shares.", "caution": "Some of these results are doubtful; see the notes after them.", "zero_of_the_shifts": "The blank only adds HfO₂ to HfO₂, which should shift nothing, yet its vacuum step lies 0.26 ± 0.05 V from that of the stack with no layer, for an unknown cause. So the zero of these shifts is unsure by about that much, and those from the blank were mostly more negative than the measured ones. This layer's mean shift is negative from the blank and positive from the stack with no layer, so the calculation doesn't show which way it moves a threshold.", "threshold_shift_of_all_cells_V": {"mean": -0.011, "standard_error": 0.064, "cells": 127, "mean_from_the_stack_with_no_layer": 0.257}, "r2SCAN": {"vacuum_step_hafnia_less_silica_eV": -1.6, "slab_gap_eV": 2.866, "highest_filled_state_shares": {"Si": 0.05, "O": 0.94, "Hf": 0.0, "Ti": 0.01, "Dy": 0.01}, "lowest_empty_state_shares": {"Si": 0.01, "O": 0.18, "Hf": 0.02, "Ti": 0.79, "Dy": 0.0}, "threshold_shift_V": 0.207, "largest_force_left_eV_per_angstrom": 0.106, "dopants": {"Dy": {"effective_coordination_number": 6.29, "oxygen_bond_angstrom": 2.298, "share_of_its_oxygens_on_Si": 0.42, "share_of_its_oxygens_on_Hf": 0.5}, "Ti": {"effective_coordination_number": 3.92, "oxygen_bond_angstrom": 1.854, "share_of_its_oxygens_on_Si": 0.23, "share_of_its_oxygens_on_Hf": 0.59}}, "Si_O_Si_bridges": 43, "oxygens_on_one_Si": 10, "O_O_bonds": 0}, "structure_from_the_learned_potentials": {"cell_angstrom": [10.5, 10.5, 29.0], "elements": "Si O O O O O O O O O Si Si O Si O O O O O Si O O Si Si Si O O Si O O O O O Si Si Si Si O O O Si O Si O O Si O Si O O O O O O O Si Si O O Si O Si Si O O Si O O O O O Si Hf Hf O Hf Hf O O O Hf O Hf O O O O O O O O O O O Hf Hf O O O O O O O O O O O Hf O O O Hf O Hf Hf O Hf O O Hf O Hf Hf O O Hf O O Hf O O Hf Hf O Hf O O O Hf O Hf O O Hf Ti O O O O O Ti Ti Dy O O Dy O O Ti Ti O O O O O Ti O", "tags": "01001000000011111010000110011010001111010101011010101011001001100001111011121212221222222221112211222112122112121211121212221112211121211112122111111111111111111111111", "positions_angstrom": [[1.001, 0.464, 6.432], [0.734, 9.186, 10.005], [0.733, 9.462, 5.805], [10.414, 1.648, 6.09], [2.683, 7.631, 10.742], [9.079, 9.995, 8.769], [3.467, 5.588, 7.644], [7.79, 6.24, 5.444], [2.524, 7.428, 5.819], [0.857, 7.606, 7.757], [3.625, 1.691, 6.896], [9.263, 5.832, 6.026], [3.418, 7.912, 15.384], [3.675, 8.823, 11.235], [6.676, 2.795, 12.309], [9.42, 2.728, 12.135], [5.296, 5.448, 12.125], [1.061, 4.887, 7.993], [0.419, 0.569, 12.757], [0.24, 6.236, 8.386], [2.949, 3.075, 7.382], [9.174, 3.035, 8.123], [0.988, 7.881, 6.154], [4.913, 7.458, 15.826], [2.75, 3.763, 11.494], [4.939, 6.402, 5.496], [7.831, 2.153, 6.066], [0.21, 1.835, 11.685], [0.316, 6.57, 10.006], [4.55, 7.909, 7.576], [5.033, 1.497, 10.524], [6.599, 3.22, 8.123], [0.977, 0.293, 8.038], [2.572, 4.368, 8.256], [7.997, 3.01, 11.412], [0.039, 10.414, 9.271], [1.058, 7.816, 10.77], [7.485, 9.441, 10.749], [10.41, 6.859, 5.434], [4.95, 8.197, 12.08], [3.802, 6.824, 6.611], [7.871, 2.067, 10.105], [9.294, 2.764, 6.5], [8.008, 4.394, 10.398], [5.089, 1.95, 6.228], [5.802, 6.777, 11.514], [2.885, 4.114, 9.859], [7.906, 3.385, 9.101], [1.526, 2.698, 11.538], [3.947, 0.714, 8.129], [2.783, 9.84, 12.147], [9.305, 6.053, 7.651], [10.441, 1.15, 10.269], [6.349, 5.993, 7.606], [2.606, 4.921, 12.553], [5.308, 1.899, 12.059], [7.565, 9.588, 9.1], [6.233, 4.165, 5.669], [0.681, 8.278, 12.315], [6.339, 5.727, 5.999], [6.504, 0.295, 8.874], [4.964, 0.417, 9.342], [1.337, 9.674, 12.89], [2.498, 0.951, 5.984], [7.126, 8.416, 8.081], [6.422, 2.822, 6.536], [9.533, 4.225, 5.774], [8.049, 9.429, 13.818], [5.753, 7.011, 9.894], [4.032, 2.907, 12.252], [4.359, 9.562, 9.991], [5.906, 7.376, 8.311], [1.435, 2.953, 19.518], [8.655, 3.268, 19.382], [4.934, 1.604, 18.334], [8.69, 7.1, 23.137], [5.168, 8.079, 19.384], [1.686, 8.355, 21.553], [3.369, 9.413, 19.769], [1.69, 0.38, 21.748], [3.439, 9.767, 22.037], [5.189, 8.355, 21.555], [8.578, 8.267, 19.391], [10.442, 5.951, 23.561], [3.439, 3.144, 23.508], [8.689, 5.628, 21.751], [10.439, 8.39, 23.51], [5.188, 3.104, 21.552], [6.935, 3.143, 23.507], [6.939, 8.393, 23.512], [3.44, 0.704, 23.561], [3.854, 0.358, 15.989], [3.419, 6.832, 19.566], [5.111, 2.604, 14.88], [3.44, 4.515, 22.036], [10.439, 9.765, 22.039], [2.076, 1.193, 18.803], [10.171, 1.807, 19.388], [10.44, 3.142, 23.506], [6.938, 0.703, 23.566], [1.69, 3.105, 21.552], [5.322, 9.576, 18.062], [10.416, 4.258, 19.988], [3.44, 5.953, 23.564], [1.782, 6.832, 17.596], [8.688, 8.355, 21.555], [5.191, 0.379, 21.747], [0.072, 0.328, 18.063], [9.987, 10.172, 16.081], [5.188, 5.629, 21.748], [7.015, 1.902, 19.779], [6.939, 9.766, 22.041], [6.841, 0.425, 16.157], [1.691, 7.1, 23.135], [5.367, 3.214, 19.476], [8.237, 2.189, 17.609], [6.844, 0.554, 18.337], [8.688, 0.379, 21.752], [3.41, 4.021, 19.828], [5.19, 1.85, 23.135], [6.958, 7.115, 19.121], [8.689, 1.851, 23.136], [5.189, 7.1, 23.137], [6.938, 5.954, 23.561], [0.074, 9.53, 19.797], [3.577, 0.155, 17.951], [6.925, 9.579, 19.962], [10.44, 0.703, 23.562], [1.69, 1.852, 23.135], [4.784, 7.054, 17.45], [10.254, 7.099, 19.075], [1.695, 8.064, 19.355], [6.938, 4.516, 22.036], [0.619, 1.875, 16.747], [10.44, 4.516, 22.036], [1.712, 4.085, 17.91], [6.972, 4.403, 19.922], [8.558, 9.842, 18.051], [10.251, 6.216, 17.163], [1.692, 5.63, 21.745], [8.061, 9.261, 15.84], [3.435, 8.394, 23.507], [8.688, 3.104, 21.553], [3.339, 5.384, 17.996], [0.278, 1.134, 15.005], [0.4, 7.347, 15.544], [5.157, 4.469, 17.919], [5.415, 6.05, 15.231], [2.998, 4.709, 15.9], [8.855, 4.727, 17.821], [1.555, 3.58, 15.966], [6.954, 9.064, 12.448], [4.339, 4.587, 13.943], [10.477, 4.533, 15.871], [7.2, 7.303, 12.216], [6.842, 5.699, 17.128], [5.494, 0.572, 13.048], [1.713, 9.399, 17.597], [1.72, 8.406, 15.88], [8.843, 3.321, 16.173], [6.164, 8.453, 15.61], [9.287, 2.042, 14.825], [8.568, 7.405, 16.858], [7.524, 4.223, 15.612], [1.486, 9.721, 14.496], [5.316, 0.933, 15.035], [1.584, 2.431, 14.564]]}, "structure_after_r2SCAN": {"cell_angstrom": [10.5, 10.5, 29.0], "elements": "Si O O O O O O O O O Si Si O Si O O O O O Si O O Si Si Si O O Si O O O O O Si Si Si Si O O O Si O Si O O Si O Si O O O O O O O Si Si O O Si O Si Si O O Si O O O O O Si Hf Hf O Hf Hf O O O Hf O Hf O O O O O O O O O O O Hf Hf O O O O O O O O O O O Hf O O O Hf O Hf Hf O Hf O O Hf O Hf Hf O O Hf O O Hf O O Hf Hf O Hf O O O Hf O Hf O O Hf Ti O O O O O Ti Ti Dy O O Dy O O Ti Ti O O O O O Ti O", "tags": "01001000000011111010000110011010001111010101011010101011001001100001111011121212221222222221112211222112122112121211121212221112211121211112122111111111111111111111111", "positions_angstrom": [[1.001, 0.464, 6.432], [0.714, 9.249, 10.04], [0.733, 9.462, 5.805], [10.414, 1.648, 6.09], [2.635, 7.684, 10.727], [9.079, 9.995, 8.769], [3.467, 5.588, 7.644], [7.79, 6.24, 5.444], [2.524, 7.428, 5.819], [0.857, 7.606, 7.757], [3.625, 1.691, 6.896], [9.263, 5.832, 6.026], [3.1, 7.92, 14.993], [3.607, 8.873, 11.258], [6.656, 2.834, 12.294], [9.44, 2.848, 12.056], [5.216, 5.41, 12.03], [1.061, 4.887, 7.993], [0.282, 0.608, 12.598], [0.24, 6.236, 8.386], [2.949, 3.075, 7.382], [9.174, 3.035, 8.123], [0.988, 7.881, 6.154], [4.628, 7.635, 15.47], [2.722, 3.778, 11.437], [4.939, 6.402, 5.496], [7.831, 2.153, 6.066], [0.175, 1.91, 11.566], [0.278, 6.597, 9.999], [4.55, 7.909, 7.576], [5.052, 1.642, 10.41], [6.599, 3.22, 8.123], [0.977, 0.293, 8.038], [2.572, 4.368, 8.256], [7.976, 3.072, 11.4], [0.023, 10.445, 9.257], [1.011, 7.845, 10.762], [7.445, 9.401, 10.728], [10.41, 6.859, 5.434], [4.855, 8.175, 12.077], [3.802, 6.824, 6.611], [7.856, 2.086, 10.122], [9.294, 2.764, 6.5], [7.976, 4.429, 10.368], [5.089, 1.95, 6.228], [5.717, 6.775, 11.499], [2.905, 4.15, 9.836], [7.906, 3.385, 9.101], [1.539, 2.677, 11.422], [3.947, 0.714, 8.129], [2.701, 9.869, 12.187], [9.305, 6.053, 7.651], [10.386, 1.248, 10.151], [6.349, 5.993, 7.606], [2.521, 4.922, 12.504], [5.289, 1.964, 11.966], [7.565, 9.588, 9.1], [6.233, 4.165, 5.669], [0.6, 8.295, 12.3], [6.339, 5.727, 5.999], [6.504, 0.295, 8.874], [4.969, 0.457, 9.339], [1.204, 9.729, 12.829], [2.498, 0.951, 5.984], [7.126, 8.416, 8.081], [6.422, 2.822, 6.536], [9.533, 4.225, 5.774], [8.008, 9.528, 13.66], [5.721, 7.043, 9.888], [3.994, 2.932, 12.178], [4.344, 9.66, 10.078], [5.906, 7.376, 8.311], [1.052, 3.173, 19.161], [8.284, 3.418, 19.05], [4.576, 1.754, 18.01], [8.304, 7.264, 22.79], [4.807, 8.239, 19.058], [1.3, 8.518, 21.206], [3.002, 9.595, 19.455], [1.303, 0.543, 21.4], [3.053, 9.93, 21.69], [4.803, 8.518, 21.208], [8.22, 8.382, 19.058], [10.056, 6.114, 23.214], [3.053, 3.307, 23.161], [8.303, 5.791, 21.404], [10.053, 8.554, 23.162], [4.801, 3.267, 21.204], [6.549, 3.306, 23.16], [6.552, 8.556, 23.165], [3.054, 0.867, 23.214], [3.52, 0.378, 15.7], [3.054, 7.006, 19.229], [4.877, 2.565, 14.707], [3.053, 4.679, 21.689], [10.053, 9.928, 21.692], [1.717, 1.414, 18.445], [9.817, 1.985, 19.085], [10.054, 3.305, 23.159], [6.552, 0.866, 23.219], [1.303, 3.268, 21.204], [4.962, 9.731, 17.751], [10.019, 4.442, 19.653], [3.054, 6.116, 23.217], [1.476, 7.03, 17.232], [8.302, 8.518, 21.208], [4.805, 0.542, 21.4], [-0.257, 0.501, 17.788], [9.623, 10.386, 15.864], [4.802, 5.793, 21.401], [6.639, 2.069, 19.464], [6.552, 9.929, 21.694], [6.568, 0.517, 15.928], [1.304, 7.263, 22.788], [4.989, 3.364, 19.134], [7.896, 2.326, 17.302], [6.485, 0.692, 18.052], [8.302, 0.542, 21.405], [3.017, 4.186, 19.455], [4.804, 2.014, 22.788], [6.581, 7.252, 18.849], [8.303, 2.014, 22.789], [4.802, 7.264, 22.79], [6.551, 6.117, 23.214], [-0.285, 9.696, 19.478], [3.214, 0.314, 17.646], [6.557, 9.718, 19.632], [10.054, 0.866, 23.215], [1.304, 2.015, 22.788], [4.469, 7.259, 17.108], [9.94, 7.26, 18.744], [1.342, 8.24, 19.042], [6.552, 4.68, 21.689], [0.269, 2.09, 16.448], [10.054, 4.679, 21.689], [1.209, 4.412, 17.589], [6.592, 4.569, 19.551], [8.204, 9.974, 17.778], [9.937, 6.317, 16.854], [1.306, 5.793, 21.398], [7.783, 9.369, 15.637], [3.049, 8.557, 23.16], [8.302, 3.268, 21.206], [2.977, 5.538, 17.662], [-0.082, 1.267, 14.746], [-0.01, 7.517, 15.294], [4.778, 4.623, 17.584], [5.228, 6.221, 14.994], [2.702, 4.787, 15.644], [8.517, 4.853, 17.479], [1.171, 3.747, 15.62], [6.84, 9.069, 12.403], [4.248, 4.599, 13.857], [10.092, 4.691, 15.472], [7.092, 7.3, 12.242], [6.498, 5.83, 16.893], [5.409, 0.578, 12.867], [1.376, 9.551, 17.306], [1.449, 8.411, 15.67], [8.459, 3.46, 15.856], [5.786, 8.721, 15.125], [8.915, 2.156, 14.549], [8.188, 7.525, 16.647], [7.09, 4.311, 15.334], [1.202, 9.852, 14.432], [5.046, 0.881, 14.814], [1.235, 2.566, 14.272]]}, "notes_on_the_results": {"known_limit": "Where our DFT code holds a lanthanide's 4f shell in the core, it uses pslibrary's PAW files with an added f projector. That projector was set by agreement with VASP, so a repeat in VASP isn't wholly independent. "}, "run_times": ["melt and quench of 2 cells with the learned potential PET-MAD, 64 runs (167 atoms): 2,048 to 5,146 s each on 4 vCPUs (AMD EPYC, Intel Xeon).", "r²SCAN relaxation in our DFT code, 127 runs (167 atoms): 100 to 1,174 s each on 16 vCPUs (AMD EPYC, Intel Xeon).", "HSE06 single point in our DFT code, 4 runs (167 atoms): 507 to 1,115 s each on 16 vCPUs (AMD EPYC, Intel Xeon)."]}